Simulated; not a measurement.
{"formula": "ZnAlPSe", "space_group": "R3m", "property": "point defect", "of": {"defect": "Se vacancy"}, "method": {"name": "HSE06 supercell at one k-point, with the atoms held where r²SCAN left them after a search in PBEsol, and corrected for its size", "program": "VASP 6.6.1, with our DFT code for the band gap and the permittivities, and pydefect 0.10.1 for the correction", "known_error": "Seven anion vacancies' levels were 0.5 eV from measured ones on average."}, "notes": ["Charges from +2 to −4 were calculated, in a supercell of 48 atoms whose images lie 10.4 Å apart. There, at one mean-value k-point, away from Γ, VASP relaxed 19 defect structures with PBEsol, and then, with r²SCAN, the best at each charge that the defect held. A relaxation stops, often at its first step in the second functional, once it is predicted to gain under 4 meV more in the first or 8 meV in the second, and that gain is counted. One that runs out of steps may have up to 50 meV left. The size correction (after Kumagai and Oba) uses a static permittivity of 9.4 to 9.6 by axis.", "Only the nearest neighbours are listed, so longer bonds may be left out.", "The remaining notes are on the crystal's structure and ground state.", "The gap in r²SCAN is typically 20 to 30% too narrow, by our tests."], "caution": "Some of these results are doubtful; see the notes after them.", "values": {"host_band_gap_eV": 2.91, "stable_charges": [2, 0, -2], "further_charges_may_be_stable": true, "transition_levels": [{"charges": "+2/0", "above_valence_band_eV": 1.21, "below_conduction_band_eV": 1.7}, {"charges": "0/-2", "above_valence_band_eV": 2.4, "below_conduction_band_eV": 0.51}]}, "structure": {"cell": {"a": 3.924, "c": 19.337}, "sites": [["Zn", "3a", 0, 0, 0], ["Al", "3a", 0, 0, 0.4908], ["P", "3a", 0, 0, 0.1207], ["Se", "3a", 0, 0, 0.617]], "relaxed_in": "r²SCAN", "starting_structure": "a calculated one, made by putting other elements into a structure from the Materials Project or the Crystallography Open Database and relaxing it with the learned potential PET-OMat"}, "ground_state": {"method": "r²SCAN", "program": "our DFT code", "energy_above_hull_meV_per_atom": 9, "magnetic_order": "none"}, "notes_on_the_results": {"notes": ["VASP then ran HSE06 on five of the defect's structures and on the perfect cell, with the atoms held. Those are the states that were stable in r²SCAN or might become so, and the hybrid hasn't tested any other charge. The valence-band top is the perfect cell's highest level, moved by r²SCAN's step from its k-point to the true top, and the gap of 2.9 eV is HSE06's by our DFT code.", "As the Fermi level rises through the gap, the defect's charge goes from +2 to 0, then −2. (+2/0) lies 1.21 eV above the valence-band top and 1.70 eV below the conduction-band bottom. It takes more than one electron at once (negative U), and there the charge +1 lies 0.25 eV higher. (0/−2) lies 2.40 eV above the valence-band top and 0.51 eV below the conduction-band bottom. It takes more than one electron at once, but there the charge −1 lies 0.01 eV higher, so near that a negative U isn't shown.", "Counting from the valence-band top, the study from r²SCAN's energies, in the same gap, has (+2/0) at 1.21 eV; (0/−1) at 2.33 eV; (−1/−2) at 2.35 eV.", "At a charge of +2, its nearest Al (at first 2.44 Å away) moves about 0.5 Å outwards, and its 3 nearest Zn (at first 2.46 Å away) move about 0.45 Å outwards. At a charge of 0, its nearest Al (at first 2.44 Å away) moves about 0.15 Å outwards, and its 3 nearest Zn (at first 2.46 Å away) move by 0.4 to 0.6 Å inwards. At a charge of −2, one Zn atom nearby moves 1.0 Å towards the site, and then has 2 Se at 2.62 to 2.68 Å, 1 Al at 2.66 Å, 1 P at 2.80 Å and 1 Zn at 3.06 Å, while 2 other Zn atoms move 0.7 to 0.8 Å towards the site.", "The study in r²SCAN has these doubts, which the hybrid hasn't tested. With the Fermi level at the conduction-band bottom, P on Se's site and a distant vacancy of P together cost 0.8 eV less, so there this vacancy may turn into such a pair.", "HSE06 often makes so wide a gap too narrow, by a few tenths of an eV or, in the widest, by over 2 eV, so levels may lie further from one edge or both than is given, and one just inside the true gap may be missed."]}, "run_times": {"this_property": ["Our DFT code, r²SCAN single point (4 atoms, 108 k-points): 4 s on 4 vCPUs (Intel Xeon 6975P-C).", "Our DFT code, HSE06 single point (4 atoms, 108 k-points): 13 s on 16 vCPUs (AMD EPYC).", "Our DFT code, r²SCAN single point with band energies (4 atoms, 256 k-points, bands at 4 k-points): 7 s on 4 vCPUs (AMD EPYC).", "Our DFT code, r²SCAN DFPT Γ-point phonons, permittivity and Born charges with their ground state (4 atoms, 196 k-points, further k-points of its own for the field's response): 34 s on 4 vCPUs (AMD EPYC).", "pydefect, finite-size charge corrections, 26 runs: 2 to 3 s each on 4 vCPUs (AMD EPYC), summing to 58 s.", "Its runs, timed or not, include those on the perfect crystal, and the semilocal search for the defect's structures."]}}